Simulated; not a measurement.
{"title": "CH₃Cl breaking its C–Cl bond, on bare WC(0001), ending in W", "sort": "an etchant's dissociation", "process": "chemical etching, by neutral molecules or atoms in a vacuum, with no ions, light or solvent", "equation": "the surface + CH₃Cl(g) → CH₃ (on 3 W) + Cl (on 3 W)", "notation": "A star marks an atom that is bound to the rest of the solid, a dot a dangling bond, and (g) one molecule or atom in the gas.", "surface": "bare WC(0001), ending in W.", "molecules": ["CH₃Cl, chloromethane"], "series": [{"series": "A molecule breaks one of its bonds on a bare surface (the surface: bare WC(0001), ending in W)", "what_changes": "the etchant", "here": "CH₃Cl"}, {"series": "A molecule breaks one of its bonds on a bare surface (the etchant: CH₃Cl)", "what_changes": "the surface and its site", "here": "bare WC(0001), ending in W"}], "method": {"slab": "The slab was cut from the bulk crystal, with 7 atomic layers, and W outermost on both sides. The lowest 3 are held at the bulk's places. For this record DFT relaxed all but the 36 held atoms of the slab's 84 (W₄₈C₃₆), in a periodic cell of 10.07 by 10.07 Å at 120° (0.88 nm²) that is 25 Å high.", "dft": "Plane-wave PAW DFT, with a cutoff of 510 eV (around which the plane waves fade out), a 3×3 mesh of k-points centred on Γ, Gaussian smearing of 0.2 eV and a dipole correction. Each gas is one molecule in a box, at the same cutoff. Structures were converged on r²SCAN+rVV10's own forces, to 0.03 eV/Å unless a doubt says otherwise, by our optimiser, in which a learned potential only chooses the next point. Each energy is then a single point with a search for lower electronic states, magnetic ones included. The values in rev-vdW-DF2 and RPBE are such single points on r²SCAN+rVV10's structures, and not those methods' own minima or saddles. RPBE has no dispersion term, so can put a state that dispersion binds, as it does a large adsorbed molecule, far too high.", "search": "Paths were searched with the potential PET-MAD (PET-MAD-S 1.6, learned from r²SCAN without spin), with D3(BJ) added. From 2 choices of reacting atoms it relaxed 112 poses with the bonds half made, tried to climb from 16 of them to saddles, and drove the bonds from 10 other starts, and found 13 paths, repeats included. The choices were of these sorts: with only Cl drawn to W; with Cl drawn to W and C to W. 3 of the lowest paths were then tried in DFT. The record gives one that runs downhill from the gas if there is one, and otherwise the lowest, preferring those without side reactions. Each saddle has a negative curvature in DFT, and was followed down on both sides. A lower path, or another reaction altogether, may exist. Any barrier between the gas and the path's start wasn't searched for in DFT. Beside those counts, a second search from 40 new starts, with another learned potential, offered DFT no further path. The lowest product was sought from poses of the whole gas, and then by 398 relaxations in another learned potential, with the fragments set down at random sites or as in like cases' products. DFT relaxed 4 of the forms that those searches gave. The times that are listed leave out those searches' runs on the potentials.", "zero_point_terms": "They are harmonic, from the vibrations of 12 atoms at and around the reacting bonds, with all the others held.", "warnings": "The optimiser's points go through the program's interface for dynamics, which can warn of a trajectory's energy whenever the search jumps to an unrelated structure. A real change of electronic state at a given structure shows against its single point, and is then listed as a doubt."}, "known_errors": ["This sort of step hasn't been checked against measurements. Where 17 saddles from the same search were set against experiments, mostly for small molecules on silicon and metals, r²SCAN+rVV10's energy from the gas was off by 0.38 eV on average (70% of their mean size), and too low in 16. In a related check of 14 measured bonds of H, O, Cl and I atoms to metals, r²SCAN+rVV10 overbound by a mean 12% (28% in the four with a halogen), where RPBE erred by 5%.", "In a random 44 steps with a whole barrier, a harder search from another seed moved that by a mean 0.04 eV (3%), and lowered no highest saddle by over 0.05 eV, but in two it found only a barrier 0.3 or 0.5 eV (5 or 48%) higher. Of eight with a partial or stray path, it lowered one by 1.05 eV (75% of those barriers' mean). Of 11 with no barrier, it gave a saddle in one. ", "Energies are electronic ones, extrapolated to no smearing, with no zero-point, thermal or entropy terms and no spin–orbit coupling. They hold for this slab and coverage, and the slab's size wasn't varied for this case."], "reacting_bonds": {"mechanism_searched": "One C–Cl bond parts. The halves were drawn towards open atoms of the surface, but are free to end anywhere, or to part further.", "site_and_mechanism": "with Cl drawn to W and C to W", "bonds_to_break": ["Cl89–C85"], "pairs_that_the_search_drew_together": ["W73–Cl89", "W74–C85"]}, "outcome": "One saddle was found on the path. The lowest product found with no other bond of the gas parted is another form of CH₃ (on 3 W) + Cl (on 3 W).", "values": [{"quantity": "barrier", "definition": "The energy of the saddle less that of the adsorbed complex. The path itself starts 0.18 eV above the latter, and no barrier between those two was calculated.", "eV": {"r²SCAN+rVV10": 0.26, "rev-vdW-DF2": 0.22, "RPBE": 0.34}, "agreement": "The slab's 2 methods with dispersion span 0.04 eV, or 15% of r²SCAN+rVV10's value.", "zero_point_term_to_add_eV": {"r²SCAN+rVV10": -0.08}}, {"quantity": "saddle's energy from the gas", "definition": "The energy of the saddle less that of the reactants apart. It's negative where the saddle lies below the gas's level.", "eV": {"r²SCAN+rVV10": -0.47, "rev-vdW-DF2": -0.44, "RPBE": 0.29}, "agreement": "The slab's 2 methods with dispersion agree on the sign, and span 0.03 eV, or 6% of r²SCAN+rVV10's value. RPBE, without dispersion, has the opposite sign to r²SCAN+rVV10.", "zero_point_term_to_add_eV": {"r²SCAN+rVV10": -0.05}}, {"quantity": "reverse barrier", "definition": "The energy of the saddle less that of the path's end.", "eV": {"r²SCAN+rVV10": 3.57, "rev-vdW-DF2": 3.26, "RPBE": 2.86}, "agreement": "The slab's 2 methods with dispersion span 0.31 eV, or 9% of r²SCAN+rVV10's value.", "zero_point_term_to_add_eV": {"r²SCAN+rVV10": 0.0}}, {"quantity": "adsorption energy", "definition": "The energy of the adsorbed complex less that of the reactants apart. It's negative where the gas binds, before it reacts. Only places near the reacting sites were searched.", "eV": {"r²SCAN+rVV10": -0.74, "rev-vdW-DF2": -0.67, "RPBE": -0.05}, "agreement": "The slab's 2 methods with dispersion agree on the sign, and span 0.07 eV, or 9% of r²SCAN+rVV10's value. RPBE, without dispersion, has the same sign as r²SCAN+rVV10.", "zero_point_term_to_add_eV": {"r²SCAN+rVV10": 0.03}}, {"quantity": "reaction energy", "definition": "The energy of the path's end less that of the reactants apart. It's negative where the step releases energy. The product is the minimum in which this path ends, and may not be the lowest.", "eV": {"r²SCAN+rVV10": -4.04, "rev-vdW-DF2": -3.7, "RPBE": -2.57}, "agreement": "The slab's 2 methods with dispersion agree on the sign, and span 0.34 eV, or 8% of r²SCAN+rVV10's value. RPBE, without dispersion, has the same sign as r²SCAN+rVV10.", "zero_point_term_to_add_eV": {"r²SCAN+rVV10": -0.05}}, {"quantity": "reaction energy to the lowest product found", "definition": "The energy of the same bond's splitting, to the lowest product of a separate search over sites and conformers, which a learned potential proposed and DFT relaxed. No path to that product was calculated. This case's series take this value. In it C85 is bonded to H86, H87, H88, W80, W84 and W81; Cl89 is bonded to W83, W74 and W73.", "eV": {"r²SCAN+rVV10": -4.31, "rev-vdW-DF2": -3.86, "RPBE": -2.71}, "agreement": "The slab's 2 methods with dispersion agree on the sign, and span 0.45 eV, or 10% of r²SCAN+rVV10's value. RPBE, without dispersion, has the same sign as r²SCAN+rVV10."}], "rate_constants": {"about": "log₁₀ of rates in s⁻¹ over one saddle at one site, by harmonic transition-state theory. Each takes its method's energies, and r²SCAN+rVV10's quantum vibrations of the atoms that the zero-point terms cover, with those under 50 cm⁻¹ raised to that. The spread is that of the methods with dispersion. It isn't the whole error, since tunnelling, other paths, anharmonic motion and the other atoms' entropy are left out. None is given where a barrier is too low for the theory, or from a molecule that the method binds by under 3kT. They haven't been checked against measurements, and aren't rates of growth or etching.", "tables": [{"of": "From the adsorbed complex over the saddle. The molecule can desorb instead, so this doesn't rank gases by how readily they react.", "rates": [{"celsius": 25, "log10_per_second": {"r²SCAN+rVV10": 9.7, "rev-vdW-DF2": 10.4, "RPBE": null}, "spread_in_decades": 0.7}, {"celsius": 250, "log10_per_second": {"r²SCAN+rVV10": 11.3, "rev-vdW-DF2": 11.6, "RPBE": null}, "spread_in_decades": 0.3}, {"celsius": 600, "log10_per_second": {"r²SCAN+rVV10": 12.2, "rev-vdW-DF2": null, "RPBE": null}}]}, {"of": "Backwards from the path's end over the saddle.", "rates": [{"celsius": 25, "log10_per_second": {"r²SCAN+rVV10": -46.0, "rev-vdW-DF2": -40.7, "RPBE": -34.0}, "spread_in_decades": 5.3}, {"celsius": 250, "log10_per_second": {"r²SCAN+rVV10": -19.6, "rev-vdW-DF2": -16.6, "RPBE": -12.7}, "spread_in_decades": 3.0}, {"celsius": 600, "log10_per_second": {"r²SCAN+rVV10": -5.6, "rev-vdW-DF2": -3.7, "RPBE": -1.4}, "spread_in_decades": 1.9}]}]}, "states": {"about": "All of these are r²SCAN+rVV10's, unless a key names another method. An atom's number is its place in the cell, and a bonded neighbour is any atom within about 1.3 times the sum of the covalent radii, which at a saddle can be a mere contact. Energies count from the surface before the step, with any arriving gas far away. An imaginary wavenumber is from DFT's curvature along a direction that the optimiser's model gave, so its size is a lower limit. Stiff vibrations are the harmonic ones above 1300 cm⁻¹, of the atoms around the reacting bonds alone. Atoms' moments are Hirshfeld's. Where a molecule has no bound empty level, its LUMO is a state of its box. A d band's centre is taken from 10 eV below the Fermi level to 5 eV above. The dipole is the whole cell's, and is positive where its positive end is on top.", "in_order": [{"state": "the surface before the step", "is": "a minimum", "bonded_neighbours_Å": {"W73": "C71 2.16, C61 2.16, C70 2.16", "W74": "C63 2.16, C71 2.16, C62 2.16"}, "bader_charges_e": {"W73": 0.72, "W74": 0.72}, "work_function_eV": 5.17, "d_band_centres_from_the_fermi_level_eV": {"W73": -0.37, "W74": -0.37}, "dipole_e_Å": -0.01}, {"state": "the arriving gas", "is": "a molecule of CH₃Cl", "lengths_Å": {"Cl89–C85": 1.78}, "stiff_vibrations_per_cm": [1375, 1478, 1480, 3066, 3168, 3169], "bonded_neighbours_Å": {"C85": "H88 1.09, H87 1.09, H86 1.09, Cl89 1.78", "Cl89": "C85 1.78"}, "bader_charges_e": {"C85": 0.17, "Cl89": -0.3}, "homo_lumo_gap_eV": {"r²SCAN+rVV10": 7.02}}, {"state": "the adsorbed complex", "is": "a minimum off the path, the lowest that was found with the gas whole, which may lie at another site", "energy_eV": -0.74, "lengths_Å": {"Cl89–C85": 1.81, "Cl89–W73": 2.59, "Cl89–W74": 3.77}, "stiff_vibrations_per_cm": [1338, 1448, 1450, 3044, 3151, 3169], "bonded_neighbours_Å": {"W73": "C61 2.18, C70 2.18, C71 2.18, Cl89 2.59", "W74": "C63 2.15, C71 2.16, C62 2.16", "C85": "H86 1.09, H88 1.09, H87 1.09, Cl89 1.81", "Cl89": "C85 1.81, W73 2.59"}, "bader_charges_e": {"W73": 0.86, "W74": 0.73, "C85": 0.11, "Cl89": -0.33, "sum over the atoms from the gas": -0.04}, "work_function_eV": 4.25, "dipole_e_Å": 0.43}, {"state": "the path's start", "is": "a minimum", "energy_eV": -0.55, "lengths_Å": {"Cl89–C85": 1.89, "W73–Cl89": 2.62, "W74–C85": 3.94}, "other_bonds_since_the_reactants": "W74–Cl89 formed"}, {"state": "the saddle", "is": "a saddle", "energy_eV": -0.47, "lengths_Å": {"Cl89–C85": 2.08, "W73–Cl89": 2.54, "W74–C85": 4.03}, "imaginary_wavenumber_per_cm": 411, "stiff_vibrations_per_cm": [1415, 1418, 3074, 3224, 3236], "bonded_neighbours_Å": {"W73": "C70 2.16, C61 2.17, C71 2.18, Cl89 2.54", "W74": "C63 2.16, C62 2.17, C71 2.18, Cl89 2.53", "C85": "H87 1.08, H88 1.08, H86 1.08, Cl89 2.08", "Cl89": "C85 2.08, W74 2.53, W73 2.54, W83 2.92"}, "bader_charges_e": {"W73": 0.86, "W74": 0.86, "C85": -0.02, "Cl89": -0.5, "sum over the atoms from the gas": -0.35}, "moments_muB": {"cell": 0.57, "W73": 0.02, "W74": 0.02, "C85": 0.2, "Cl89": 0.05}, "work_function_eV": 4.21, "dipole_e_Å": 0.45, "other_bonds_since_the_reactants": "W83–Cl89 formed"}, {"state": "the path's end", "is": "a minimum", "energy_eV": -4.04, "lengths_Å": {"Cl89–C85": 4.48, "W73–Cl89": 2.49, "W74–C85": 3.77}, "stiff_vibrations_per_cm": [1303, 1309, 1311, 2707, 2747, 2764], "bonded_neighbours_Å": {"W73": "C61 2.15, C70 2.15, C71 2.19, Cl89 2.49", "W74": "C63 2.14, C62 2.17, C71 2.18, Cl89 2.49", "C85": "H87 1.12, H86 1.12, H88 1.12, W77 2.36, W80 2.36, W81 2.37", "Cl89": "W83 2.49, W74 2.49, W73 2.49"}, "bader_charges_e": {"W73": 0.89, "W74": 0.9, "C85": -0.62, "Cl89": -0.65, "sum over the atoms from the gas": -1.24}, "work_function_eV": 4.29, "dipole_e_Å": 0.41, "other_bonds_since_the_reactants": "W74–Cl89, W77–C85, W80–C85, W81–C85 and W83–Cl89 formed"}]}, "structures": {"about": "Positions in Å of the reacting groups and the atoms that hold them, with the vacuum along +z. The minima and saddles are r²SCAN+rVV10's. The slab is periodic in its plane, so two bonded atoms may be printed a cell apart.", "the path's start": "C61 -0.84 4.36 13.11; C62 -0.84 7.27 13.11; C63 -3.35 8.71 13.11; C70 -3.35 2.92 13.11; C71 -3.36 5.81 13.11; W73 -2.52 4.36 14.49; W74 -2.52 7.27 14.49; W77 0.03 5.81 14.44; W80 2.51 7.27 14.45; W81 0.01 8.72 14.46; W83 -5.07 5.81 14.45; C85 -1.19 5.83 17.91; H86 -0.27 5.75 17.34; H87 -1.29 6.77 18.44; H88 -1.37 4.96 18.54; Cl89 -2.61 5.82 16.66", "the saddle": "C61 -0.84 4.36 13.11; C62 -0.84 7.27 13.11; C63 -3.35 8.72 13.11; C70 -3.35 2.91 13.11; C71 -3.36 5.81 13.12; W73 -2.51 4.34 14.48; W74 -2.51 7.29 14.48; W77 0.03 5.81 14.45; W80 2.52 7.27 14.45; W81 0.01 8.72 14.46; W83 -5.07 5.81 14.46; C85 -1.71 5.83 18.15; H86 -0.73 5.68 17.70; H87 -1.88 6.81 18.57; H88 -2.08 4.99 18.74; Cl89 -2.97 5.82 16.50", "the path's end": "C61 -0.83 4.36 13.10; C62 -0.84 7.27 13.12; C63 -3.37 8.72 13.10; C70 -3.36 2.91 13.10; C71 -3.36 5.81 13.14; W73 -2.48 4.32 14.48; W74 -2.53 7.32 14.48; W77 0.03 5.82 14.47; W80 2.51 7.27 14.47; W81 0.01 8.71 14.47; W83 -5.11 5.81 14.47; C85 0.85 7.27 16.15; H86 1.88 7.27 16.61; H87 0.34 8.15 16.61; H88 0.34 6.38 16.60; Cl89 -3.38 5.81 16.26"}, "run_times": ["search for the step's paths with the learned potential PET-MAD and D3(BJ) (89 atoms): 2,782 s on 16 vCPUs (AMD EPYC).", "starts for a second search with the learned potential PET-MAD and D3(BJ) (89 atoms): 350 s on 8 vCPUs (AMD EPYC).", "searches for saddles and their ends with a learned potential, and not DFT (89 atoms): 61 s on one shared H100.", "r²SCAN+rVV10 relaxation, with the learned potential PET-MAD choosing the steps, 9 runs (84 to 89 atoms): 110 to 610 s each on 16 vCPUs (AMD EPYC, AMD EPYC 9755, Intel Xeon, Intel Xeon 6975P-C).", "r²SCAN+rVV10 single point, with a search for lower electronic states, 16 runs (84 to 89 atoms): 332 to 1,528 s each on 16 vCPUs (AMD EPYC, AMD EPYC 9755, Intel Xeon, Intel Xeon 6975P-C, Intel Xeon Platinum 8375C).", "r²SCAN+rVV10 relaxation of a molecule in the DFT code, with the learned potential PET-MAD choosing the steps (5 atoms): 14 s on 8 vCPUs (AMD EPYC).", "r²SCAN+rVV10 single point of a molecule in the DFT code, with a search for lower electronic states (5 atoms): 18 s on 8 vCPUs (AMD EPYC).", "r²SCAN+rVV10 search for saddles and their ends in the DFT code, with the learned potential PET-MAD choosing the steps, 2 runs (89 atoms): 12,327 to 33,473 s each on 16 vCPUs (Intel Xeon).", "rev-vdW-DF2 single point, with a search for lower electronic states, 2 runs (84 to 89 atoms): 344 to 411 s each on 16 vCPUs (AMD EPYC 9755, Intel Xeon).", "RPBE single point, with a search for lower electronic states, 2 runs (84 to 89 atoms): 340 to 1,165 s each on 16 vCPUs (AMD EPYC 9755, Intel Xeon).", "rev-vdW-DF2 single point of a molecule in the DFT code, with a search for lower electronic states (5 atoms): 15 s on 8 vCPUs (AMD EPYC).", "RPBE single point of a molecule in the DFT code, with a search for lower electronic states (5 atoms): 9 s on 8 vCPUs (AMD EPYC).", "rev-vdW-DF2 single points on 3 structures in the DFT code, with a search for lower electronic states (89 atoms): 928 s on 16 vCPUs (Intel Xeon).", "RPBE single points on 3 structures in the DFT code, with a search for lower electronic states (89 atoms): 734 s on 16 vCPUs (AMD EPYC).", "r²SCAN+rVV10 force constants by finite differences in the DFT code, 4 runs (84 to 89 atoms): 1,274 to 4,930 s each on 16 vCPUs (AMD EPYC, Intel Xeon).", "r²SCAN+rVV10 force constants by finite differences in the DFT code (5 atoms): 63 s on 8 vCPUs (AMD EPYC)."]}